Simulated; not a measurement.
{"film": "Ru", "face": "Ru(10-11)", "precursor": "Ru(chd)(CO)3", "co_reactants": ["CH3OH"], "abbreviations": {"chd": "1,3-cyclohexadiene, C6H8", "C6H6": "benzene, C6H6"}, "about": "A calculated cycle of thermal atomic layer deposition (ALD), in growth on one face of the film itself, so it says nothing of nucleation on another material. Its values are calculated, and use a measurement only where they say so. The precursor and the process may never have been tried, and volatility wasn't calculated. * marks an adsorbed species, (g) a gas and (s) a solid. Formulas show which atoms are joined, and no multiple bonds.", "caveat": "In rev-vdW-DF2's tests of this slab with Cl, CO and an adatom, a finer k-mesh than the energies' moved an energy of adsorption by up to 0.02 eV (1.0%), a wider cell (where the site was the same) by 0.008 eV (0.4%), and more held layers by 0.09 eV (4.8%), where the percentages are of those energies' mean size.", "series": ["Thermal ALD on Ru(10-11) with CH3OH, in which the metal's precursor changes", "Thermal ALD on Ru(10-11) from Ru(chd)(CO)3, in which the co-reactant changes", "Thermal ALD from Ru(chd)(CO)3 and CH3OH, in which the film or its face changes"], "conditions": "Ru(chd)(CO)3 at 10 Pa for 2 s, then CH3OH at 100 Pa for 10 s, each followed by 5 s in vacuum.", "method": {"slab": "The slab was cut from the crystal at rev-vdW-DF2's lattice (a = 2.711, c = 4.276 Å), and is 6.5 Å thick, with its lowest 50% of atoms held. In rev-vdW-DF2 its surface energy is 10% above that of the lowest face that was tried, (0001).", "dft": "Plane-wave PAW DFT in our DFT code. Each adsorbed fragment and each step was calculated alone on a slab about 11 to 14 Å wide. Learned potentials proposed poses and paths, and rev-vdW-DF2 gave the structures and the adsorbates' harmonic vibrations. r²SCAN+rVV10, optB88-vdW and RPBE are single points on those. optB88-vdW is close kin to rev-vdW-DF2, so their agreement shows little. RPBE has no dispersion, and can leave a molecule unbound on those structures, which acts as a false barrier to its landing, so its kinetics means little for bulky precursors.", "network": "The steps were listed by rule: the loss of each ligand, the scissions of small fragments, chosen transfers of H and of ligands, and the ways to volatile products. A step outside that list may be faster. A metal complex or silane that any of our cycles doses is taken only in the pose in which it lands, even where a step makes it on the face. Some have a form that is lower by 0.2 to about 2 eV, so such a step can be far too slow. A larger ligand breaks down only by the one or two routes that a rough search with the learned potential PET-MAD found easiest, and takes H in one order. That choice matters: for one Ru precursor, adding other cycles' carbon fragments cut the growth 7 to 600 times, and the precursor's own deposition thousands of times.", "rates": "Harmonic transition-state theory, on the adsorbates' own modes less a saddle's lowest, with those under 50 cm⁻¹ raised to that, and ideal gases with their full entropy. There's no tunnelling, and equivalent paths count once. Diffusion and a molecule's landing in its adsorbed state are assumed to have no barrier. An atom joins or leaves a solid, with no barrier, as a bare adatom. On a flat face a lone one usually lies well above the solid, so the last ligand may leave more easily at a real step or island. A metal atom can also do so with one of the face's O, as at a kink, and in a further run with one halogen. Either can give etching, which may or may not be real. Where DFT's layers of a compound film's own elements, or of Al or Zn, gather into islands, atoms also pass straight between those and the solids, which can speed etching as well as growth, though a step's values are a lone adatom's. Other atoms first have to leave theirs.", "simulation": "Our own mean-field rate equations, with 15 sites a nm² and nothing fitted to measurements, ran from the clean face for up to 100 cycles. Residues can go on building up for thousands, so even a growth that isn't marked as still changing may later fall, or stop. By-products never return, one with a metal, Si or B but no C or H leaves no faster than its vapour pressure in that functional allows (where it isn't also a reactant, and the calculated solids and 100 Pa of O2 can make it up; RPBE's is often many powers of ten above the others', and can give false etching), and the face keeps its structure. In a cycle, residues stay on top and block the face, and a solid that their chemical potentials favour is only noted. The precursor was also run by itself, on the steps that all its cycles on this face share, and once more with its metal's carbides, nitrides, oxides and phosphides free to grow and one atomic layer of the film within reach. Any carbon of its own can also become graphite, with no barrier, in a third such run, and in no other. In those three its own O, and its N except on a nitride, are crowded as its other fragments are. No other solid has a surface of its own, so the model can miss the growth of an oxide that ends a real window. The cycles ended sooner only where they repeated exactly, or were very slow to integrate. Any others are marked as still changing if their deposit varied by over 5% plus 0.005 atoms a nm² in the last 30, unless they swing. A swing's mean can depend on the time steps. Bare foreign adatoms that are under 1e-20 a site name no solid, unless the face also holds islands of them, or bare carbon chains.", "crowding": "A fragment's binding weakens as in DFT's layers of it, or of one with the same two or more atoms other than H, and steeply beyond the densest, which a small cell can make too sharp for a large ligand. Any other, and NH3, is raised by the layer's spreading pressure times its van der Waals footprint, and if it's volatile by at most its binding. Any attraction in DFT's layers is left out, unless single atoms gather into islands. A gas with a calculated vapour pressure counts as volatile above 1e-4 Pa, a sharp switch that can itself start or stop the growth. Only this cycle's own layers lend their curves, so another cycle on this face may crowd the same fragment differently. A molecule that may lie on top of the layer takes almost no room, so one that evaporates slowly can pile up past a layer. A metal complex's saddle is raised as its reactants are, and any other by the mean of its two sides. There are no hydrogen bonds between unlike species, so NH3 and H2O are hindered too much. In 5678 of our rev-vdW-DF2 calculations of a fragment or a saddle in a layer of another, made after this rule was chosen, the mean rise was 0.52 eV, and 0.80 eV by this rule, whose mean error was 0.50 eV (77% of the rises' mean size). 40% of those layers were of O, CO, Cl or F, and 75% on pure metals. A full layer can jam, since a step's products need their whole size in it, which can give a false lack of growth. Growth can be very sensitive to those sizes: making one residue 7% smaller cut one cycle's a hundredfold, and giving fragments that differ only in H their own sizes, in place of one, moved some onsets by over 200 K, in several functionals alike. The model also assumes that H crowds only H, that bare metal atoms crowd only each other, that a co-reactant's own O, N, halogen, Si, B, Al or Zn species crowd only each other (but for O beside a halide or oxide precursor), and that all the rest crowd each other. In DFT's layers those groups do crowd each other. The assumption stands in for a real layer's defects and for reactions on top of it, so the groups' amounts can add up to more than a real face holds. One further run has a single group. Where a layer was calculated in two cells, and its lone fragment binds more strongly in the wider one than in the narrower, that gain is left out, as is any smaller repulsion."}, "checks_against_measurements": ["This model missed our pass mark against published processes (70% of each outcome right, and temperatures within 50 K, better than guessing their median and 75% in order). So did an earlier version, whose cases guided its changes. It ran at its own doses, on flat faces, and is fitted to no case, but wasn't built blind to any. Growth counted, self-limited or not, at any temperature that the paper tried, unless one foreign solid stayed favoured. The figures are rev-vdW-DF2's. Its new cases are too few for a pass. Of 6 processes that grew the metal, it grew it in 3, but all of those are just old cases with one more dose. In 6 that grew an oxide or a nitride, it grew no metal, but nothing else either. For 7 precursors, its temperatures of decomposition were a mean 219 K from the published ones (42% of the absolute temperature; +162 K with its sign), or 120 K (23%; +40 K) if their carbon can become graphite, against 85 K for guessing their median. Many of the published ones are only upper bounds, and one is disputed. On the old cases, which are no test of the changes, it grew the metal in 19 of the 24 that did (RPBE in 4, and rev-vdW-DF2 in 2 if every adsorbate crowds every other), and wrongly in 3 of the 11 that didn't. It was off by 78 K (16%; +58 K) in 18 lowest reported temperatures of growth, against 47 K for guessing, and by 267 K (50%; +255 K) in 8 of decomposition, or 126 K (24%; +37 K) with graphite, against 86 K. Temperatures outside 50 to 650 °C count as those ends, and without graphite 9 of the 15 precursors didn't decompose below 650 °C. Most of the processes that grew the metal burn the ligands of Ru, Rh or Ir, and none confirms the model's growth from a chloride, or of a silicide or an aluminide.", "The model also missed our pass mark on published processes for Co, Cu, Ni, Pt, W and four nitrides, with no silicide or aluminide among them. They were listed beforehand, but the model was then changed after runs on closely related cycles, and a few weren't calculated. In rev-vdW-DF2 it grew the metal in 13 of 15 that did (7 if every adsorbate crowds every other, and 4 in RPBE), though two of those were only a Cu precursor's own decomposition. The count stayed at 13 until more of nitrogen's steps were added, which made it 14, but that came after these results had been seen, so the gain is no test. It grew the metal in just 2 of 12 more that had been set aside as poorer tests. It grew a conducting nitride in 2 of 10 that did, and only from 450 °C. Of 28 that gave an oxide, another nitride or nothing, it wrongly grew the conductor in 11 (4 with that crowding), and nothing in 14. With O₂ or O₃ as the only co-reactant, all 12 processes of Co, Cu, Ni and W really gave oxides, but it gave the metal in 7. It was off by a mean 122 K (23% of the absolute temperature; +89 K with its sign) in 11 lowest reported temperatures of growth, most of all on the nitrides, against 79 K for guessing their median. In 11 temperatures of decomposition, many only bounds and none on Cu or Ni, it was off by 264 K (51%; +264 K), or 135 K (26%; +84 K) with graphite, against 66 K. Those figures count as 650 °C the 2 that didn't grow below that, and the 7 that didn't decompose (1 with graphite).", "Against the tabulated enthalpies of 26 whole reactions of 12 precursors (halides, carbonyls and RuO₄), for each molecule of precursor, the mean absolute error was 1.57 eV (47% of the mean size) in rev-vdW-DF2, 1.59 (47%) in r²SCAN+rVV10, 1.94 (57%) in optB88-vdW and 1.76 (52%) in RPBE. Every one was too far uphill in every method, so the methods' spread doesn't show this error. VASP repeated three of them in all but RPBE, and was a further 0.05 to 0.36 eV uphill (2% to 13% of the error). In rev-vdW-DF2, 93 differences between them of over 0.3 eV (5.1 on average) were 15% off, and 95% had the right sign. So rev-vdW-DF2 missed our pass mark (0.5 eV and 15%). For 3 that burn two precursors' ligands, the mean absolute error was 5.53 eV (8.9% of the mean size) in rev-vdW-DF2, 4.46 (7.1%) in r²SCAN+rVV10, 5.67 (9.1%) in optB88-vdW and 4.88 (7.8%) in RPBE. So rev-vdW-DF2 missed our pass mark (the same).", "Against 15 barriers of small molecules on Ru, Rh, Ir and NiAl, derived from measurements (three are those of functionals that match molecular beams, one of them RPBE), the mean absolute error was 0.41 eV (46% of the mean size) in rev-vdW-DF2, 0.50 (55%) in r²SCAN+rVV10, 0.35 (39%) in optB88-vdW and 0.16 (18%) in RPBE. On average rev-vdW-DF2 put the 7 from the gas 0.56 eV (77%) too low, the 5 splittings on the surface 0.29 eV (31%) too low and the 3 recombinations 0.28 eV (22%) too high. In rev-vdW-DF2, 29 differences between them of over 0.2 eV (0.87 on average) were 58% off, and 86% had the right sign. So rev-vdW-DF2 missed our pass mark (0.2 eV and 25%, with differences under 50% off and 85% right in sign). RPBE met it. Trends between faces are barely tested. No measured case had a halogen, a precursor or a large ligand, or was on Mo or a silicide.", "Against 9 binding energies of H, O and small molecules on Ru, Rh and Ir, derived from measurements, the mean absolute error was 0.33 eV (29% of the mean size) in rev-vdW-DF2, 0.49 (43%) in r²SCAN+rVV10, 0.33 (29%) in optB88-vdW and 0.29 (25%) in RPBE. In rev-vdW-DF2, all of them were too strong. RPBE's error is mostly that of NH₃ and two alkanes, which it binds too weakly or not at all. In rev-vdW-DF2, 7 differences between them of over 0.2 eV (0.61 on average) were 25% off, and 100% had the right sign. So rev-vdW-DF2 missed our pass mark (0.2 eV and 25%, with differences under 50% off and 85% right in sign). Trends between faces are barely tested. No measured case had a halogen, a precursor or a large ligand, or was on Mo or a compound."], "this_network": {"fragments": 74, "steps": {"with a saddle": 98, "with no saddle on their lowest proposed path": 3, "with an estimated top": 2}, "layers": 11}, "how_steps_are_given": "Each functional's list is the reaction energy and the barrier (electronic, in eV), and log10 of the rate constant per second at 200, 300 and 400 °C. All are for the bare face, and count from reactants that lie apart, so crowding changes them. A rate is the constant times each reactant's coverage, and a landing's is for one site at its dose's pressure. The bonds and the prefactor are rev-vdW-DF2's, and the prefactor goes with the electronic barrier at 300 °C. The lists of fastest steps rank only scissions, chosen transfers and desorption, and not additions or most other reverse steps, which may be faster.", "cycle": {"simulation": "rev-vdW-DF2's at 75 °C", "outcome": "unlimited growth, with solid C favoured", "its last cycle's balance for each Ru atom, to two figures, without traces but with side reactions, which an endless supply of gas can make huge": "Ru(chd)(CO)3(g) → Ru(s) + C6H6(g) + 3 CO(g) + H2(g)", "doubt": "For its gases to leave at 75 °C, the model's crowding has to weaken their binding: C6H6's by at least 1.4 eV. On a real face they may stay, or react in another way.", "route": "One closed route along that cycle's net flows, for one unit of Ru. Others run beside it, so its net reaction needn't be the balance. On balance this route takes up no CH3OH.", "net": {"reaction": "Ru(chd)(CO)3(g) → Ru(s) + C6H6(g) + 3 CO(g) + H2(g)", "electronic energy, and free energy at 200, 300 and 400 °C with each gas at 1 bar, in eV": {"rev-vdW-DF2": [2.6, -0.44, -0.99, -1.54], "r²SCAN+rVV10": [2.89, -0.15, -0.7, -1.25], "optB88-vdW": [2.48, -1.12, -1.66], "RPBE": [2.16, -0.88, -1.43, -1.98]}, "by_other_methods": {"about": "Enthalpy at 298 K, partly from measurement. The gases and the solid's free atoms are in each method, in Gaussians, with rev-vdW-DF2's vibrations. It has no spin–orbit coupling, whose lowering of a heavy atom would put deposition further downhill. No rate or simulation uses it. Against the tabulated enthalpies of 12 reductions of gaseous halides and oxides by H₂, the mean absolute error was 0.46 eV (20% of the mean size) in ωB97M-V, 0.55 (23%) in ωB97M(2) and 0.35 (15%) in CCSD(T). So ωB97M-V missed our pass mark (0.5 eV and 15%). On the 26 reactions by which the slabs' methods were checked, the mean absolute error was 0.72 eV (21% of the mean size) in ωB97M-V, 0.85 (25%) in ωB97M(2) and 0.32 (9.4%) in CCSD(T). On the 3 that burn ligands, the mean absolute error was 1.68 eV (2.7% of the mean size) in ωB97M-V, 1.68 (2.7%) in ωB97M(2) and 0.32 (2.1%) in CCSD(T) (on the 1 that gave a value). No scored case had Rh or Ir.", "enthalpy_at_25_°C_eV": {"CCSD(T)": 1.58, "ωB97M-V": 1.03, "ωB97M(2)": 2.01}}}, "doses": [{"dose": "Ru(chd)(CO)3", "sum": "Ru(chd)(CO)3(g) → Ru(s) + C6H6(g) + 3 CO(g) + H2(g)", "steps": [{"step": "Ru(chd)(CO)3(g) → Ru(chd)(CO)3*", "rev-vdW-DF2": [-4.48, 0.0, 3.7, 3.7, 3.6], "r²SCAN+rVV10": [-5.22, 0.0, 3.7, 3.7, 3.6], "optB88-vdW": [-4.17, 0.0, 3.7, 3.7, 3.6], "RPBE": [-1.57, 0.0, 3.7, 3.7, 3.6]}, {"step": "Ru(chd)(CO)3* → Ru(cyclo[CH2CHCHCHCHCH])(CO)3* + H*", "rev-vdW-DF2": [-0.83, 0.29, 11.1, 11.4, 11.7], "r²SCAN+rVV10": [-0.91, 0.31, 10.9, 11.3, 11.5], "optB88-vdW": [-0.8, 0.37, 10.3, 10.8, 11.1], "RPBE": [-0.74, 0.41, 9.9, 10.4, 10.8], "bonds_at_the_saddle": "C–H 1.50 Å", "log10_prefactor": 14.0}, {"step": "Ru(cyclo[CH2CHCHCHCHCH])(CO)3* → Ru(CO)3* + cyclo[CH2CHCHCHCHCH]*", "rev-vdW-DF2": [-0.22, 0.52, 7.9, 8.9, 9.6], "r²SCAN+rVV10": [-0.2, 0.6, 7.0, 8.1, 8.9], "optB88-vdW": [-0.18, 0.44, 8.8, 9.6, 10.2], "RPBE": [-0.15, 0.37, 9.5, 10.2, 10.7], "bonds_at_the_saddle": "Ru–C 2.64 Å", "log10_prefactor": 13.4}, {"step": "cyclo[CH2CHCHCHCHCH]* → C6H6* + H*", "rev-vdW-DF2": [-0.8, 0.26, 10.2, 10.6, 10.9], "r²SCAN+rVV10": [-0.92, 0.22, 10.6, 10.9, 11.1], "optB88-vdW": [-0.66, 0.37, 9.1, 9.7, 10.1], "RPBE": [-0.6, 0.42, 8.5, 9.2, 9.6], "bonds_at_the_saddle": "C–H 1.16 Å", "log10_prefactor": 12.9}, {"step": "C6H6* → C6H6(g)", "rev-vdW-DF2": [2.67, 2.67, -11.5, -6.5, -3.0], "r²SCAN+rVV10": [3.08, 3.08, -15.8, -10.0, -6.0], "optB88-vdW": [2.39, 2.39, -8.5, -4.0, -0.9], "RPBE": [0.83, 0.83, 8.2, 9.7, 10.8], "log10_prefactor": 17.0}, {"step": "Ru(CO)3* → Ru(CO)2* + CO*", "rev-vdW-DF2": [-0.7, 0.04, 12.7, 12.8, 12.9], "r²SCAN+rVV10": [-0.81, 0.02, 13.0, 13.1, 13.1], "optB88-vdW": [-0.61, 0.0, 13.0, 13.1, 13.1], "RPBE": [-0.59, 0.0, 13.0, 13.1, 13.1], "bonds_at_the_saddle": "Ru–C 2.80 Å", "log10_prefactor": 13.2}, {"step": "Ru(CO)2* → Ru(CO)* + CO*", "rev-vdW-DF2": [-0.04, 0.39, 9.2, 9.9, 10.4], "r²SCAN+rVV10": [0.04, 0.43, 8.7, 9.5, 10.1], "optB88-vdW": [-0.06, 0.31, 9.9, 10.5, 11.0], "RPBE": [-0.16, 0.25, 10.6, 11.1, 11.4], "bonds_at_the_saddle": "Ru–C 3.05 Å", "log10_prefactor": 13.3}, {"step": "Ru(CO)* → Ru* + CO*", "rev-vdW-DF2": [-0.08, 0.18, 10.7, 11.1, 11.4], "r²SCAN+rVV10": [-0.01, 0.2, 10.5, 10.9, 11.2], "optB88-vdW": [-0.09, 0.08, 11.8, 12.0, 12.1], "RPBE": [-0.09, 0.04, 12.2, 12.3, 12.4], "bonds_at_the_saddle": "Ru–C 2.91 Å", "log10_prefactor": 12.7}, {"step": "CO* → CO(g)", "times": "3", "rev-vdW-DF2": [2.19, 2.19, -6.9, -2.9, -0.2], "r²SCAN+rVV10": [2.37, 2.37, -8.8, -4.5, -1.5], "optB88-vdW": [2.07, 2.07, -5.6, -1.8, 0.7], "RPBE": [1.63, 1.63, -0.9, 2.0, 4.0], "log10_prefactor": 16.3}, {"step": "2 H* → H2*, with no saddle by assumption", "note": "Many starts of H2* fell apart as they relaxed on the learned potential PET-MAD, so the simulation lets it split and rejoin with no saddle, beside any path that has one. DFT didn't test that.", "reaction_energy_eV": {"rev-vdW-DF2": 0.81, "r²SCAN+rVV10": 0.92, "optB88-vdW": 0.74, "RPBE": 0.74}}, {"step": "H2* → H2(g)", "rev-vdW-DF2": [0.53, 0.53, 9.0, 9.9, 10.5], "r²SCAN+rVV10": [0.68, 0.68, 7.4, 8.6, 9.4], "optB88-vdW": [0.47, 0.47, 9.6, 10.4, 10.9], "RPBE": [0.32, 0.32, 11.3, 11.8, 12.1], "log10_prefactor": 14.6}, {"step": "Ru* → Ru(s)", "reaction_energy_eV": {"rev-vdW-DF2": -0.82, "r²SCAN+rVV10": -0.86, "optB88-vdW": -0.75, "RPBE": -0.7}}]}]}, "competing_reactions": {"fastest_steps_of_each_reactant_and_ligand": {"Ru(chd)(CO)3*": [{"step": "Ru(chd)(CO)3* → Ru(cyclo[CH2CHCHCHCHCH])(CO)3* + H*", "values": "as above"}, {"step": "Ru(chd)(CO)3* → Ru(chd)(CO)2* + CO*", "note": "Its lowest proposed path had no saddle. Any further barrier is the height of a pose on that path over the lowest one.", "rev-vdW-DF2": [0.17, 10.9, 11.3, 11.5], "r²SCAN+rVV10": [-0.53, 0.29, 9.6, 10.2, 10.6], "optB88-vdW": [0.1, 11.6, 11.9, 12.0], "RPBE": [-0.86, 0.0, 12.8, 12.8, 12.8], "log10_prefactor": 12.8}, {"step": "Ru(chd)(CO)3* → Ru(CO)3* + chd*", "rev-vdW-DF2": [-0.37, 9.7, 10.2, 10.6], "r²SCAN+rVV10": [-0.4, 0.29, 9.6, 10.1, 10.5], "optB88-vdW": [-0.3, 0.21, 10.5, 10.9, 11.1], "RPBE": [-0.23, 0.16, 10.9, 11.2, 11.4], "bonds_at_the_saddle": "Ru–C 2.75 Å", "log10_prefactor": 12.7}, {"step": "Ru(chd)(CO)3* → Ru(chd)(CO)3(g)", "rev-vdW-DF2": [4.48, 4.48, -28.7, -20.2, -14.3], "r²SCAN+rVV10": [5.22, 5.22, -36.5, -26.7, -19.8], "optB88-vdW": [4.17, 4.17, -25.4, -17.5, -12.0], "RPBE": [1.57, 1.57, 2.3, 5.3, 7.5], "log10_prefactor": 19.2}], "CH3OH*": [{"step": "CH3OH* → CH3O* + H*", "rev-vdW-DF2": [-0.95, 0.48, 9.3, 9.8, 10.3], "r²SCAN+rVV10": [-1.07, 0.53, 8.8, 9.4, 9.9], "optB88-vdW": [-0.89, 0.53, 8.7, 9.4, 9.9], "RPBE": [-0.69, 0.7, 7.0, 8.0, 8.7], "bonds_at_the_saddle": "O–H 1.27 Å", "log10_prefactor": 14.1}, {"step": "CH3OH* → CH3OH(g)", "rev-vdW-DF2": [0.82, 0.82, 7.9, 9.2, 10.2], "r²SCAN+rVV10": [0.97, 0.97, 6.3, 7.9, 9.0], "optB88-vdW": [0.85, 0.85, 7.6, 9.0, 9.9], "RPBE": [0.23, 0.23, 13.0, 13.1, 13.1], "log10_prefactor": 16.5}, {"step": "CH3OH* → CH2OH* + H*", "rev-vdW-DF2": [-0.46, 0.52, 7.8, 8.5, 9.0], "r²SCAN+rVV10": [-0.6, 0.51, 7.9, 8.6, 9.0], "optB88-vdW": [-0.29, 0.62, 6.7, 7.6, 8.2], "RPBE": [-0.1, 0.74, 5.5, 6.6, 7.4], "bonds_at_the_saddle": "C–H 1.47 Å", "log10_prefactor": 13.1}], "chd*": [{"step": "chd* → cyclo[CH2CHCHCHCHCH]* + H*", "rev-vdW-DF2": [-0.67, 0.0, 13.0, 13.1, 13.1], "r²SCAN+rVV10": [-0.71, 0.03, 13.0, 13.1, 13.1], "optB88-vdW": [-0.68, 0.0, 13.0, 13.1, 13.1], "RPBE": [-0.65, 0.0, 13.0, 13.1, 13.1], "bonds_at_the_saddle": "C–H 1.39 Å", "log10_prefactor": 13.1}, {"step": "chd* → chd(g)", "rev-vdW-DF2": [2.73, 2.73, -10.9, -5.7, -2.2], "r²SCAN+rVV10": [3.18, 3.18, -15.7, -9.7, -5.5], "optB88-vdW": [2.5, 2.5, -8.4, -3.7, -0.4], "RPBE": [0.89, 0.89, 8.7, 10.4, 11.6], "log10_prefactor": 18.3}], "CO*": [{"step": "CO* → C* + O*", "rev-vdW-DF2": [-0.78, 1.51, -3.3, -0.5, 1.4], "r²SCAN+rVV10": [-0.95, 1.5, -3.2, -0.5, 1.4], "optB88-vdW": [-0.69, 1.59, -4.1, -1.3, 0.8], "RPBE": [-0.52, 1.73, -5.6, -2.5, -0.3], "bonds_at_the_saddle": "C–O 1.76 Å", "log10_prefactor": 12.7}, {"step": "CO* → CO(g)", "values": "as above"}]}, "the_precursor_alone": {"about": "One dose and purge of the precursor on the clean face at 400 °C, in rev-vdW-DF2's simulation.", "gases_given_off_less_taken_up_per_nm2": {"CO(g)": 190000, "Ru(chd)(CO)3(g)": -64000, "H2(g)": 64000, "C6H6(g)": 64000, "chd(g)": 310}, "left_on_each_nm2": {"CCHCHC*": 4.4, "C2*": 0.094}, "one_of_its_routes": "Ru(chd)(CO)3(g) → Ru(s) + C6H6(g) + 3 CO(g) + H2(g)", "steps": [{"step": "Ru(chd)(CO)3(g) → Ru(chd)(CO)3*", "values": "as above"}, {"step": "Ru(chd)(CO)3* → Ru(cyclo[CH2CHCHCHCHCH])(CO)3* + H*", "values": "as above"}, {"step": "Ru(cyclo[CH2CHCHCHCHCH])(CO)3* → Ru(CO)3* + cyclo[CH2CHCHCHCHCH]*", "values": "as above"}, {"step": "cyclo[CH2CHCHCHCHCH]* → C6H6* + H*", "values": "as above"}, {"step": "C6H6* → C6H6(g)", "values": "as above"}, {"step": "Ru(CO)3* → Ru(CO)2* + CO*", "values": "as above"}, {"step": "Ru(CO)2* → Ru(CO)* + CO*", "values": "as above"}, {"step": "Ru(CO)* → Ru* + CO*", "values": "as above"}, {"step": "CO* → CO(g)", "times": "3", "values": "as above"}, {"step": "2 H* → H2*, with no saddle by assumption", "values": "as above"}, {"step": "H2* → H2(g)", "values": "as above"}, {"step": "Ru* → Ru(s)", "values": "as above"}]}, "by_thermodynamics": {"about": "Each reactant's most favourable overall reaction by itself or with the film, whatever its rate, among the calculated solids and this network's gases, by rev-vdW-DF2's free energy at 300 °C.", "Ru(chd)(CO)3": {"reaction": "Ru(chd)(CO)3(g) → Ru(s) + 11/2 C(s) + 3/2 CO2(g) + 2 CH4(g)", "electronic energy, and free energy at 200, 300 and 400 °C with each gas at 1 bar, in eV": {"rev-vdW-DF2": [-3.62, -4.99, -5.26, -5.51], "r²SCAN+rVV10": [-3.72, -5.1, -5.36, -5.61], "optB88-vdW": [-3.59, -4.96, -5.23, -5.48], "RPBE": [-2.92, -4.29, -4.55, -4.81]}, "agreement": "The functionals agree on the sign at 300 °C, where they differ by up to 0.81 eV, or 16% of its mean size."}, "CH3OH": {"reaction": "CH3OH(g) → 1/4 CO2(g) + 3/4 CH4(g) + 1/2 H2O(g)", "electronic energy, and free energy at 200, 300 and 400 °C with each gas at 1 bar, in eV": {"rev-vdW-DF2": [-0.68, -0.99, -1.04, -1.09], "r²SCAN+rVV10": [-0.7, -1.01, -1.06, -1.11], "optB88-vdW": [-0.68, -0.99, -1.04, -1.1], "RPBE": [-0.78, -1.09, -1.15, -1.2]}, "agreement": "The functionals agree on the sign at 300 °C, where they differ by up to 0.11 eV, or 10% of its mean size."}}, "decomposition_in_the_gas": {"method": "Single points in Gaussian bases in our DFT code, on PBE0-D3(BJ) structures, for the single steps that a search with the learned potential OrbMol-v2 found likeliest. Saddles have transition-state theory's rates, and bonds that break without one a ceiling, from rejoining at every collision. The rates are for 10 Pa of the vapour in 100 Pa of N2, and are forward ones alone, so less is lost where the products rejoin. Surfaces, chains and routes of several steps aren't counted, and can be far faster. Against 5 measured rates of silanes' and aluminium alkyls' eliminations at high pressure, the rates were off by a mean factor of 18.1 in ωB97M-V, 19.8 in PBE0-D3(BJ) and 86.0 in r²SCAN-D4. As free-energy barriers, in ωB97M-V, 8 differences between them of over 0.2 eV (0.68 on average) were 29% off, and 100% had the right sign. So ωB97M-V missed our pass mark (tenfold, with differences under 50% off and 85% right in sign). No transition metal's rate was checked, nor the slowing at low pressure. These rates aren't in the simulation.", "Ru(chd)(CO)3": {"fastest_at_400_°C": "Ru(chd)(CO)3 → Ru(chd)(CO)2 + CO", "doubts": ["A cyclic diene can pass its hydrogens to the metal and on to another ligand, or lose them as H2, in several steps, which the total lacks."], "log10 of a ceiling on the calculated channels' forward rate per second at 200, 300 and 400 °C": {"ωB97M-V": [0.9, 4.0, 5.7], "PBE0-D3(BJ)": [-1.1, 2.3, 4.6], "r²SCAN-D4": [-1.6, 1.9, 4.3], "ωB97M(2)": [-0.6, 2.7, 4.9], "CCSD(T)": [0.6, 3.7, 5.6]}}, "CH3OH": {"fastest_at_400_°C": "CH3OH → CH3 + OH", "log10 of a ceiling on the calculated channels' forward rate per second at 200, 300 and 400 °C": {"ωB97M-V": [-27.2, -20.1, -15.0], "PBE0-D3(BJ)": [-26.3, -19.3, -14.4], "r²SCAN-D4": [-24.5, -17.9, -13.2], "ωB97M(2)": [-27.5, -20.3, -15.2], "CCSD(T)": [-26.8, -19.7, -14.8]}}}}, "simulated_growth": {"about": "Simulated every 25 °C. Growth is the metal's atoms a nm² in the last cycle, and counts from 0.15. It's unlimited, as in chemical vapour deposition, if it's over 30 or if a dose of the precursor by itself still deposits over a quarter as much after 200 to 1,900 s of it, on the shared steps, which lack any traps or routes that this cycle's add. That deposit may then still be changing, by tenfold or more. What one reactant deposits otherwise is named at about that share, and etching is a net loss of the metal. Such rates assume an endless supply of gas. Self-limited growth needn't be saturated, since the cycle may clear the residues that stop a reactant by itself. A window is where growth is self-limited, the metal's share of the deposit is within 9 at.% of the film's, the precursor doesn't go on depositing with its residues, and no foreign solid is named. One is named only if it's favoured at the end of every dose (in unlimited growth, of the precursor's), among the elements and the incomplete set of compounds, nearly all binary, that were calculated. The face also has to hold over one atom a nm² of each of its foreign elements, even if only in whole ligands, so a solid may be favoured within a window too. Of several, the one that gains most for each of its atoms is named, though another may be more stable. Where the cycles swing, and no solid passes that test in all of them, one that passes it in over half of them is named. Wherever growth passed those tests as self-limited, up to five cycles were also run with the precursor's dose 100 times as long, and likewise with that of any co-reactant with Al or Zn. The precursor's part of a deposit is its metal, and that co-reactant's is all the rest. Unless that part was then under 4.5 atoms a nm², or under 7.5 times the usual growth, whole runs followed with the dose 10 and 100 times as long, and one that swings gives its mean. A rise from one length to the next is steep if each usual dose's length adds over 0.15 atoms a nm², and over a quarter of the usual growth. Growth doesn't count as self-limited where that part passes 45 atoms a nm² (80 for the precursor on a metal, with a co-reactant of Si or B, or with one of Al or Zn where the precursor alone deposits under 0.15) with or after a steep rise, even if it then levels off. Where the hundredfold dose gave under 45, but over 13.5 and over 22.5 times the usual growth, a dose 1,000 times as long was run too, which counts only if its own rise is steep. All those runs start from the clean face, which a longer dose can poison sooner, so a rise can be missed. The amounts are given up to 400 °C, and not for the further runs. All four functionals put every checked deposition from a halide, a carbonyl or RuO4 too far uphill, by about half of its enthalpy's mean size, so a lack of growth, or etching, may be false even where they agree.", "doubt": "At 500 °C in optB88-vdW the deposit rises in step with the precursor's dose, though the precursor alone deposits almost nothing. That run has only the shared steps, and may crowd the precursor's own O, N or Si differently, so either result may be false. As the precursor lands, a ligand already lets go of much of its hold on the metal, so its binding includes that, and its first barriers aren't those of the whole molecule. Whether a search finds such a form is partly chance, and can make similar precursors' binding differ by over 2 eV. The precursor's carbon has no sink in the model's main runs, so any that stays shuts the face, and limits the growth by assumption. A lack of deposition by the precursor alone, or a window's upper end, is therefore no sign that it's stable. In the other limit, if its carbon can also become graphite with no barrier, which may be too easy, the precursor alone first goes on depositing at 75 °C in rev-vdW-DF2. Only bare C atoms and chains become graphite, so any other fragments can jam the face, and delay that by over 100 K. Growth counts as self-limited at 500 °C in rev-vdW-DF2; 400 °C in optB88-vdW, though it's unlimited at a lower temperature. Only thresholds tell the two apart, so it may still rise in step with the dose. ", "rev-vdW-DF2": {"outcomes": {"50 °C": "no growth of Ru, with solid C favoured", "75 to 375 °C": "unlimited growth, with solid C favoured", "400 to 475 °C": "no growth of Ru, with solid C favoured", "500 °C": "self-limited growth, with solid C favoured", "525 to 650 °C": "unlimited growth, with solid C favoured"}, "°C": [100, 150, 200, 250, 300, 350, 400], "Ru in a cycle": [2.2, 82, 670, 690, 1400, 7000, 0.014], "Ru from the precursor alone, with no sink for its carbon": [2.2, 86, 1700, 18000, 77000, 1.0, 0], "Ru from the precursor alone, if its residues can form solids, and its carbon graphite, with no barrier": [2.2, 86, 1700, 18000, 110000, 130000, 120000], "still_changing_in_the_last_cycle": "175 to 375 °C", "earlier_cycles_that_did_grow_where_the_last_doesn't,_if_ten_or_more": {"400 °C": 21}, "where_the_layer_swings_from_cycle_to_cycle_so_that_the_last_ones'_mean_is_given": "500 to 650 °C", "C left in broken ligands by its first dose": [0, 0, 0, 0.013, 0.65, 8.9, 18], "at_50_°C_where_the_cycles_give_no_growth": {"left_on_each_nm2": {"CO*": 10, "H*": 6.2}, "most_limiting_step": "CO* → CO(g), in the dose and purge of CH3OH. Its barrier on the bare face is 2.19 eV. Made ten times faster both ways, it raises the growth a few cycles later from 0.07 to 0.22, the most of 6 tried that pile up no residue. Over the last 20 of 200 more cycles the mean growth is 0.22 with that haste, and 0.07 without."}}, "r²SCAN+rVV10": {"outcomes": {"50 to 75 °C": "no growth of Ru, with solid C favoured", "100 to 425 °C": "unlimited growth, with solid C favoured", "450 to 525 °C": "no growth of Ru, with solid C favoured", "550 to 650 °C": "unlimited growth, with solid C favoured"}, "°C": [100, 150, 200, 250, 300, 350, 400], "Ru in a cycle": [0.35, 12, 140, 160, 130, 760, 4500], "Ru from the precursor alone, with no sink for its carbon": [0.27, 12, 300, 4000, 30000, 73000, 0], "Ru from the precursor alone, if its residues can form solids, and its carbon graphite, with no barrier": [0.27, 12, 300, 4000, 32000, 120000, 120000], "still_changing_in_the_last_cycle": "175 to 425 °C", "where_the_layer_swings_from_cycle_to_cycle_so_that_the_last_ones'_mean_is_given": "550 to 650 °C", "C left in broken ligands by its first dose": [0, 0, 0, 0.0058, 0.08, 1.6, 11], "at_75_°C_where_the_cycles_give_no_growth": {"left_on_each_nm2": {"CO*": 11, "H*": 9.0}, "most_limiting_step": "CO* → CO(g), in the dose and purge of Ru(chd)(CO)3. Its barrier on the bare face is 2.37 eV. Made ten times faster both ways, it raises the growth a few cycles later from 0.029 to 0.17, the most of 6 tried that pile up no residue. Over the last 20 of 200 more cycles the mean growth is 0.16 with that haste, and 0.029 without."}}, "optB88-vdW": {"outcomes": {"50 °C": "no growth of Ru, with solid C favoured", "75 to 375 °C": "unlimited growth, with solid C favoured", "400 °C": "self-limited growth, with solid C favoured", "425 to 475 °C": "no growth of Ru, with solid C favoured", "500 °C": "growth, with solid C favoured; the deposit rises steeply with a longer dose of Ru(chd)(CO)3, to several layers", "525 to 550 °C": "unlimited growth, with solid C favoured", "575 °C": "the equations couldn't be integrated", "600 to 650 °C": "unlimited growth, with solid C favoured"}, "°C": [100, 150, 200, 250, 300, 350, 400], "Ru in a cycle": [4.1, 150, 1100, 310, 2700, 6900, 11], "Ru from the precursor alone, with no sink for its carbon": [4.0, 160, 2900, 28000, 99000, 5.4, 0], "Ru from the precursor alone, if its residues can form solids, and its carbon graphite, with no barrier": [4.0, 160, 2900, 28000, 110000, 130000, 120000], "atoms a nm² in a cycle with longer doses of Ru(chd)(CO)3": {"400 °C, where a longer dose's amounts are still changing": {"times as long": [1, 10, 100], "Ru": [11, 26, 260]}}, "still_changing_in_the_last_cycle": "175 to 450 °C", "where_the_layer_swings_from_cycle_to_cycle_so_that_the_last_ones'_mean_is_given": "500 to 550 and 600 to 625 °C", "C left in broken ligands by its first dose": [0, 0, 0, 0, 0.21, 8.8, 18], "at_50_°C_where_the_cycles_give_no_growth": {"left_on_each_nm2": {"CO*": 10, "H*": 4.3}, "most_limiting_step": "CO* → CO(g), in the dose and purge of Ru(chd)(CO)3. Its barrier on the bare face is 2.07 eV. Made ten times faster both ways, it raises the growth a few cycles later from 0.1 to 0.32, the most of 7 tried that pile up no residue. Over the last 20 of 200 more cycles the mean growth is 0.32 with that haste, and 0.1 without."}}, "RPBE": {"outcomes": {"50 to 150 °C": "unlimited growth", "175 to 300 °C": "unlimited growth, with solid C favoured", "325 to 400 °C": "no growth of Ru, with solid C favoured", "425 to 575 °C": "unlimited growth, with solid C favoured", "600 to 650 °C": "no growth of Ru, with solid C favoured"}, "°C": [100, 150, 200, 250, 300, 350, 400], "Ru in a cycle": [17, 300, 1.4, 0.2, 0, 0.14], "Ru from the precursor alone, with no sink for its carbon": [17, 300, 0.77, 0.23, 0.014, 0.14], "Ru from the precursor alone, if its residues can form solids, and its carbon graphite, with no barrier": [17, 300, 2400, 7400, 8000, 2100, 490], "still_changing_in_the_last_cycle": "225 to 250 and 425 to 650 °C", "C left in broken ligands by its first dose": [0, 0, 0.026, 0.67, 7.4, 5.7, 4.4]}, "rev-vdW-DF2, if every adsorbate crowds every other": {"50 °C": "no growth of Ru", "75 to 125 °C": "unlimited growth", "150 to 450 °C": "unlimited growth, with solid C favoured", "475 to 500 °C": "no growth of Ru, with solid C favoured", "525 to 650 °C": "unlimited growth, with solid C favoured"}}, "one_simulated_cycle": {"about": "Cycle 25 of rev-vdW-DF2's simulation at 75 °C, on each nm². Only the largest amounts are given.", "doses": [{"dose": "Ru(chd)(CO)3", "gases_given_off_less_taken_up": {"CO(g)": 0.98, "Ru(chd)(CO)3(g)": -0.39, "C6H6(g)": 0.39, "H2(g)": 0.17}, "left_after_its_purge": {"CO*": 10, "H*": 5.3}}, {"dose": "CH3OH", "gases_given_off_less_taken_up": {"H2(g)": 0.23, "CO(g)": 0.2}, "left_after_its_purge": {"CO*": 9.9, "H*": 4.9}}]}, "simulated_window_up_to_400_°C": {"rev-vdW-DF2": "none", "r²SCAN+rVV10": "none", "optB88-vdW": "none", "RPBE": "none", "agreement": "No functional has one.", "rev-vdW-DF2, if every adsorbate crowds every other": "none", "self-limited growth, without the window's other conditions": {"rev-vdW-DF2": "none", "r²SCAN+rVV10": "none", "optB88-vdW": "400 °C", "RPBE": "none"}}}